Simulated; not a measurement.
{"formula": "Hf3NiPd3As4", "space_group": "Pm", "property": "orbital make-up of the electronic states", "method": {"name": "r²SCAN, with Löwdin's projections of the states", "program": "our DFT code", "known_error": "In our tests on 61 crystals, our DFT code and VASP agreed within 0.05 eV on a centre and 1 point on a share nine times in ten, but another choice of orbitals often changes a share by 10 to 60% of itself, and typically moves a centre by 0.1 eV, or by 0.3 for an early metal's d and 0.7 for a metal's p."}, "notes": ["Our DFT code projects the states on free atoms' orbitals, made orthogonal by Löwdin's method, and our own script averages over energy, so counts and shares are approximate.", "A shell's centre is the mean energy of the middle 80% of its filled states, over all its element's atoms, and its marks are the means around their 10% and 90% points. Its count includes its share of the bonds, so a formally empty shell has one too.", "Energies are from the Fermi level, and states are counted down to −12 eV, or −17 for Hf 5d, As 4s and As 4p. A shell may have gaps between its marks, so its centre is a mean and needn't be a level. Weight in a distant band can pull a mark far out, and the centre too.", "Densities of states are of both spins, and are converged to about 5%, except beside narrow peaks and in dips. Those at the Fermi level are averaged over about 0.1 eV, so beside a steep edge they take in its tail.", "The rest of the states lies in shells that aren't named, such as most elements' outer s, or in no orbital, as between the atoms. Most metals' empty p shells aren't projected on, so their neighbours' counts and shares take in part of that weight.", "These states are calculated without spin–orbit coupling, which would split Hf 5d."], "structure": {"cell": {"a": 6.555, "b": 3.865, "c": 7.588, "beta": 89.95}, "sites": [["Hf", "1a", 0, 0, 0], ["Hf", "1a", 0.4948, 0, 0.1273], ["Hf", "1b", 0.575, 0.5, 0.5077], ["Ni", "1b", 0.6666, 0.5, 0.8751], ["Pd", "1a", 0.4121, 0, 0.757], ["Pd", "1a", 0.8849, 0, 0.3851], ["Pd", "1b", 0.1843, 0.5, 0.2586], ["As", "1a", 0.2883, 0, 0.4465], ["As", "1a", 0.8027, 0, 0.7053], ["As", "1b", 0.2776, 0.5, 0.9331], ["As", "1b", 0.779, 0.5, 0.1776]], "relaxed_in": "r²SCAN", "starting_structure": "a calculated one from the Open Quantum Materials Database"}, "values": {"filled_shells": {"Hf 5d": {"electrons_per_atom": 3.1, "centre_eV": -3.29, "lower_mark_eV": null, "upper_mark_eV": -0.8}, "Ni 3d": {"electrons_per_atom": 8.9, "centre_eV": -2.08, "lower_mark_eV": -3.8, "upper_mark_eV": -0.9}, "Pd 4d": {"electrons_per_atom": 9.2, "centre_eV": -3.82, "lower_mark_eV": -5.7, "upper_mark_eV": -1.8}, "As 4s": {"electrons_per_atom": 1.5, "centre_eV": -12.21, "lower_mark_eV": -13.2, "upper_mark_eV": -7.4}, "As 4p": {"electrons_per_atom": 3.7, "centre_eV": -4.32, "lower_mark_eV": -6.6, "upper_mark_eV": -1.3}}, "states_at_the_fermi_level_per_eV_per_atom": 0.078, "mean_states_per_eV_per_atom_in_ranges_from_the_fermi_level": {"−1.5 to 0 eV": 0.52, "−0.3 to 0 eV": 0.12, "0 to 0.3 eV": 0.14, "0 to 1.5 eV": 0.44}, "shares_at_the_fermi_level_percent": {"Hf 5d": 40, "As 4p": 24, "Pd 4d": 16, "Ni 3d": 14, "As 4s": 2, "the rest": 5}, "states_at_the_fermi_level_per_eV_per_atom_of_its_element": {"Hf 5d": 0.11, "Ni 3d": 0.12, "Pd 4d": 0.047, "As 4s": 0.003, "As 4p": 0.05}}, "ground_state": {"method": "r²SCAN", "program": "our DFT code", "energy_above_hull_meV_per_atom": 13, "magnetic_order": "none"}, "notes_on_the_results": {"notes": ["Part of Hf 5d lies far down, among the s bands, which pull its lower mark down to −8.6 eV, so that isn't given as a value.", "Within 1.5 eV of the Fermi level the density of states, per eV and atom and averaged over about 0.1 eV, is highest (0.97) at −0.85 eV. Within 1.5 eV of the Fermi level it is lowest (0.074) at −0.05 eV."]}, "run_times": {"this_property": ["Our DFT code, r²SCAN single point with density of states (11 atoms, 270 k-points, 1,530-point k-mesh for the density of states): 2.2 min on 16 vCPUs (AMD EPYC)."]}}